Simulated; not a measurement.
{"formula": "As2Te2Se", "space_group": "R-3m", "property": "Seebeck coefficient against doping and temperature", "of": {"carriers": "holes"}, "method": {"name": "Boltzmann equation at a constant relaxation time, on HSE06's bands with spin–orbit coupling, as our own script fitted them to its levels and r²SCAN's", "program": "The DFT code and BoltzTraP2 26.3.1", "known_error": "In our tests on 16 doped crystals with gaps under 1 eV in r²SCAN, it missed 66 measured coefficients by 20 μV/K in the median, and nine in ten by under 70. Our checks add no k-points between the lines that a note describes, so a value can occasionally be off by several times what they show, above all where many bands cross near an edge, as in a supercell."}, "notes": ["Each mass is that of one parabolic band with as many holes and the same conductivity or Seebeck coefficient. Those are of the holes alone, and count the undoped crystal's own among them.", "The values without an axis are for grains of all orientations side by side.", "While one sign of carrier conducts, the coefficient depends on how the relaxation time changes with energy, and not on its length. The second set of values has scattering in proportion to the density of states, which in doped crystals missed measurements by more, nearly always falling short, and sometimes had the wrong sign.", "The highest power factor is sought among the dopings of 10¹⁷ to 10²¹ per cm³ that give the coefficient the carriers' own sign, and leave the Fermi level within 0.5 eV of the gap.", "Doping only moves the Fermi level in the static crystal's bands, which is crude at 10²¹ per cm³. Phonon drag and polarons are left out, and whether the crystal can be so doped or so heated isn't calculated.", "The remaining notes are on the crystal's structure and ground state.", "Without spin–orbit coupling, a narrow gap in r²SCAN+rVV10 of a compound of Sb, Te, Hg or Tl can be too wide as well as too narrow.", "With spin–orbit coupling a gap in r²SCAN+rVV10 is usually too narrow, so it needn't be nearer the real one than the gap without."], "caution": "Some of these results are doubtful; see the notes after them.", "values": {"net_doping_per_cm3": [1e+18, 1e+19, 1e+20, 1e+21], "seebeck_coefficient_microvolt_per_K": {"300 K": [520, 326, 158, 58], "600 K": [622, 443, 254, 106], "900 K": [54, 461, 314, 144]}, "seebeck_coefficient_with_scattering_by_density_of_states_microvolt_per_K": {"300 K": [445, 250, 85, 12], "600 K": [306, 352, 170, 51], "900 K": [-314, 80, 227, 86]}, "seebeck_coefficient_by_axis_microvolt_per_K": {"a": {"300 K": [521, 327, 160, 64], "600 K": [623, 450, 262, 114], "900 K": [-6, 459, 323, 152]}, "c": {"300 K": [519, 324, 152, 40], "600 K": [619, 426, 236, 79], "900 K": [328, 467, 289, 117]}}, "conductivity_over_relaxation_time_1e18_per_ohm_m_s": {"300 K": [0.095, 0.94, 8.6, 59], "600 K": [0.077, 0.75, 7.2, 56], "900 K": [0.26, 0.67, 6.2, 52]}, "conductivity_over_relaxation_time_by_axis_1e18_per_ohm_m_s": {"a": {"300 K": [0.098, 0.96, 8.8, 66], "600 K": [0.081, 0.79, 7.6, 63], "900 K": [0.32, 0.74, 6.8, 60]}, "c": {"300 K": [0.091, 0.9, 8.2, 47], "600 K": [0.068, 0.67, 6.3, 41], "900 K": [0.14, 0.53, 4.9, 36]}}, "undoped_seebeck_coefficient_microvolt_per_K": {"300 K": -381, "600 K": -163, "900 K": -110}, "undoped_seebeck_coefficient_with_scattering_by_density_of_states_microvolt_per_K": {"300 K": -995, "600 K": -483, "900 K": -315}, "undoped_seebeck_coefficient_by_axis_microvolt_per_K": {"a": {"300 K": -532, "600 K": -248, "900 K": -162}, "c": {"300 K": 557, "600 K": 361, "900 K": 184}}, "undoped_conductivity_over_relaxation_time_1e18_per_ohm_m_s": {"300 K": 1.5e-05, "600 K": 0.018, "900 K": 0.27}, "undoped_conductivity_over_relaxation_time_by_axis_1e18_per_ohm_m_s": {"a": {"300 K": 1.9e-05, "600 K": 0.023, "900 K": 0.34}, "c": {"300 K": 6.2e-06, "600 K": 0.0074, "900 K": 0.12}}, "undoped_carriers_of_each_sign_per_cm3": {"300 K": 46000000000000.0, "600 K": 7.5e+16, "900 K": 1.5e+18}, "fermi_level_below_the_valence_band_top_eV": {"300 K": [-0.09, -0.03, 0.05, 0.2], "600 K": [-0.25, -0.13, 0.0, 0.18], "900 K": [-0.38, -0.26, -0.07, 0.16]}, "conductivity_mass_in_electron_masses": {"300 K": [0.3, 0.3, 0.33, 0.47], "600 K": [0.37, 0.38, 0.39, 0.5], "900 K": [0.45, 0.45, 0.46, 0.54]}, "seebeck_mass_in_electron_masses": {"300 K": [1.2, 1.3, 1.4, 2.0], "600 K": [1.6, 1.6, 1.6, 1.9], "900 K": [1.7, 1.7, 1.8, 1.9]}, "highest_power_factor_over_relaxation_time_1e10_W_per_m_K2_s": {"300 K": 23, "600 K": 65, "900 K": 110}, "doping_at_that_power_factor_per_cm3": {"300 K": 2e+20, "600 K": 6e+20, "900 K": 9e+20}, "seebeck_coefficient_at_that_power_factor_microvolt_per_K": {"300 K": 112, "600 K": 135, "900 K": 149}, "gap_of_these_bands_eV": 0.61}, "structure": {"cell": {"a": 3.954, "c": 29.543}, "sites": [["As", "6c", 0, 0, 0.3898], ["Te", "6c", 0, 0, 0.2221], ["Se", "3a", 0, 0, 0]], "relaxed_in": "r²SCAN+rVV10", "starting_structure": "a calculated one, made by putting other elements into a structure from the Materials Project or the Crystallography Open Database and relaxing it with the learned potential PET-OMat"}, "ground_state": {"method": "r²SCAN+rVV10", "program": "dft", "energy_above_hull_meV_per_atom": 2, "magnetic_order": "none"}, "notes_on_the_results": {"notes": ["The bands are r²SCAN's, corrected by a fit to HSE06's own levels at 40 k-points. Near the edges the fit misses a point that is left out of it by about 5 meV, on average.", "The bands have a gap of 0.61 eV, against a gap of 0.44 eV in r²SCAN with spin–orbit coupling.", "Within 0.3 eV of their top, the valence bands have maxima at a point near k = (0, 0.18, 1.41) (6 valleys) and at Γ (one valley, 0.04 eV lower). Here k is in the reciprocal axes of the conventional cell. Valleys with a barrier of under 15 meV between them count as one. Where two bands cross, the interpolation can make the crossing look like a valley.", "The sums count the calculated bands' states within 1.2 eV of the band edges, with BoltzTraP2's limit on the Fermi function's argument (fd._FD_XMAX) set to 60. For the second set, our script finds the mean squared velocity at each energy in bins of 0.005 meV, on up to eight randomly shifted k-meshes.", "BoltzTraP2 interpolated the bands from 2,194 k-points that symmetry leaves distinct, and misses further points near the edges by about 1 meV. The crystal's lattice planes lie up to 9.8 Å apart, so each k-point near a band edge was put on a line of 16 across the zone, at right angles to those planes. As a check, the sums were repeated with lines of half as many, and with a Fourier series that is smoother from one line to the next, each time with other random shifts. That changes the given tables of Seebeck coefficients and conductivities by 2% or less, with a coefficient's size taken as at least 86 μV/K and at most 500.", "The undoped crystal's own electrons and holes change the coefficient by 10 μV/K or more up to 10¹⁸ per cm³ at 600 K and up to 10¹⁹ at 900 K, and the second set's often at heavier doping and lower temperature too. Those values hang on the gap, and on giving electrons and holes the same relaxation time.", "The undoped values hang on the gap, and the coefficient above all on the assumption that electrons and holes have the same relaxation time. At 300 and 600 K they hold only for a perfect crystal, since a real one's defects can outnumber so few carriers."]}, "run_times": {"this_property": ["r²SCAN single point, 2 runs (5 atoms): 5 s (100 k-points) and 9 s (392 k-points) on 4 vCPUs.", "r²SCAN single point with band energies, 3 runs (5 atoms, 200 k-points): from 9 s (bands at 102 k-points) to 12 s (bands at 105 k-points) on 4 vCPUs (AMD EPYC), summing to 30 s.", "r²SCAN+SOC single point with band energies, 15 runs (5 atoms, 169 k-points): from 11 s (bands at 48 k-points) to 46 s (bands at 163 k-points) on 16 vCPUs, summing to 7.0 min.", "r²SCAN+SOC single point with band energies, 4 runs (5 atoms, 169 k-points): from 12 s (bands at 2 k-points) to 16 s (bands at 11 k-points) on 4 vCPUs (AMD EPYC), summing to 58 s.", "Gaussian-process model of a hybrid's correction to the bands, 3 runs: 1 to 2 s each on 4 vCPUs (AMD EPYC), summing to 5 s.", "HSE06+SOC single point with band energies, 2 runs (5 atoms, 49 k-points, light settings): 61 s (bands at 14 k-points) and 79 s (bands at 18 k-points) on 16 vCPUs (AMD EPYC).", "BoltzTraP2, band interpolation and Boltzmann transport (5 atoms, 6 bands, 2,194 irreducible k-points): 2.4 min on 16 vCPUs (AMD EPYC).", "BoltzTraP2, band interpolation and Boltzmann transport, 2 runs (5 atoms, 6 bands): 2.0 min (2,194 irreducible k-points) and 2.0 min (1,146 irreducible k-points) on 4 vCPUs (AMD EPYC).", "BoltzTraP2, band interpolation and search for valleys (5 atoms, 6 bands, 402 irreducible k-points): 40 s on 4 vCPUs (AMD EPYC).", "Together these used 3.6 vCPU-hours."]}}